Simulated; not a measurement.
{"formula": "Rb4PuF10", "space_group": "C2/m", "property": "magnetic ground state among collinear orders", "method": {"name": "r²SCAN+U (U = 1 eV on Pu)", "program": "dft", "known_error": "Our tests don't give its error for the magnetic order of a compound of Np or Pu, and it can choose the wrong order, or give one to a crystal that really has none."}, "notes": ["The moments are spins alone, and a site's is that within a sphere whose radius is about 0.4 of its atom's shortest bond.", "A label such as F1 counts that element's sites, in the structure's order.", "The values with spin–orbit coupling rest on a further run, with no atom moved and the spins started along c. All the others leave it out. A small change in an actinide's spin doesn't show that the coupling matters little.", "The moments on plutonium are the spins alone, without the orbital moment, which opposes the spin and is usually as large or larger. The real moments on plutonium, and their order, may be quite different, or they may vanish.", "With spin–orbit coupling a gap in r²SCAN+U is usually too narrow, so it needn't be nearer the real one than the gap without."], "caution": "Some of these results are doubtful; see the notes after them.", "values": {"magnetic_order": "antiferromagnetic", "kind_of_order_is_decided_in_this_method": false, "net_moment_μB_per_formula_unit": 0.0, "site_moments_μB": {"Pu": [2.78, -2.78], "F1": [0.48, -0.48]}, "with_spin_orbit": {"sizes_of_spin_moments_μB": {"Pu": 2.63, "F": {"from": 0.01, "to": 0.48}}}, "without_it_on_the_same_k_points": {"sizes_of_spin_moments_μB": {"Pu": 2.78, "F": {"from": 0.01, "to": 0.48}}}, "list_of_orders": [{"order": "parallel spins, with other directions of the spins on F (a net 2.0 μB per formula unit)", "energy_meV_per_magnetic_atom": -0.2}, {"order": "the ground state's order (spins opposed in all of the Pu–Pu pairs at 6.00 Å, half at 7.57 Å and half at 7.70 Å)", "energy_meV_per_magnetic_atom": -0.2}, {"order": "parallel spins, with other directions of the spins on F (a net 3.0 μB per formula unit)", "energy_meV_per_magnetic_atom": -0.2}, {"order": "the same order of the metal spins, with other directions of the spins on F (a net 0.0 μB per formula unit)", "energy_meV_per_magnetic_atom": -0.2}, {"order": "parallel spins (a net 4.0 μB per formula unit)", "energy_meV_per_magnetic_atom": 0}]}, "structure": {"cell": {"a": 13.898, "b": 6.002, "c": 9.672, "beta": 132.94}, "sites": [["Rb", "4i", 0.2221, 0, 0.8377], ["Rb", "4i", 0.3902, 0, 0.5898], ["Pu", "2a", 0, 0, 0], ["F", "4h", 0, 0.1669, 0.5], ["F", "8j", 0.074, 0.2099, 0.9069], ["F", "8j", 0.1605, 0.2073, 0.2373]], "relaxed_in": "r²SCAN+U (U = 1 eV on Pu)", "starting_structure": "a calculated one from the Alexandria database"}, "ground_state": {"method": "r²SCAN+U", "program": "dft", "energy_above_hull_meV_per_atom": 21}, "notes_on_the_results": {"notes": ["By their coarse meshes of k-points, the list's energies can be several meV off.", "The lowest orders that were compared lie within 1 meV per magnetic atom of each other, so in this method the crystal would order only below about 10 K, if at all, unless other pairs of spins couple more strongly.", "The crystal's relaxation began in space group I4/m with 15 atoms in the primitive cell, and didn't keep that symmetry.", "The magnetic order is undecided, since the lowest states are too close to rank with confidence. One of them has a net moment of 2.0 μB per formula unit, and the values are for another. Spins are opposed in all of the Pu–Pu pairs at 6.00 Å and in half at 7.57 Å. The spins form alternating (110) layers, 5.2 Å apart.", "This is the lowest state found from 24 collinear starts. The list's distances and energies, per Pu, are from rougher runs with fewer k-points, on one structure close to the final one. With the two compared states relaxed and with the full k-points, this state lies 0.2 meV per Pu below parallel spins. In the rougher runs, an opposed order at −0.2 meV per Pu has a gap in r²SCAN+U that is 0.08 eV wider than parallel spins'. In the list, each spin on F was started as it lies to its nearest metal spin in this state, unless it has other directions. With the full k-points, but no atom moved, the lowest start with other directions of those spins lies within 0.1 meV per Pu of this state. The list leaves out further states, from −0.1 up.", "The states in the list of orders may have different fillings of the f orbitals, and much of their differences in energy may not be a coupling of the spins.", "Parallel spins gain 400 meV per Pu on leaving the crystal's symmetry, under which the electrons share a degenerate level's orbitals equally. That comes from filling some of those orbitals rather than others, together with the distortion, and mostly from the filling if the atoms hardly move. The comparison of the orders allows for it.", "Spin–orbit coupling, which the search of orders leaves out, splits an f shell's levels by itself, so the real crystal may gain nothing by distorting.", "The electrons with a U may settle in several states, and this is the lowest that a search found in this cell."]}}